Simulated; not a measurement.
{"formula": "La2YMg9", "space_group": "R-3m", "property": "optical response and colour of a metal", "method": {"name": "r²SCAN", "program": "dft", "known_error": "In our tests on 21 metals, its reflectance near 633 nm missed the measured one by 4 percentage points in the median, but by 19 to 28 in copper, TiN and AuAl₂, and in an earlier test by 38 in VN."}, "notes": ["The spectrum is that of independent particles, without local fields or spin–orbit coupling. The free electrons' damping isn't calculated, but taken as 0.1 eV. The transitions between bands are smeared by 0.1 eV, and their lifetimes, which would smooth peaks and dips, are left out.", "A reflectance is a flat surface's at normal incidence, and the colour is that of its mirror reflection in daylight. They and ε are means over polarisations. The film is free-standing and has that mean ε, and the sunlight is AM1.5G. The sphere is far smaller than the wavelength, and a value for a range is a mean over photon energy.", "r²SCAN misplaces the f levels of La, so the transitions from or to them are unreliable.", "The lowest plasmon is taken as the first energy at which ε₁ rises through zero with an ε₂ under 2, or under 5 if that zero is sharp. The strongest peak of energy loss can lie far higher. Over 8 eV ε₁ often grazes zero, so the plasmon can be many eV wide, and another zero could have counted. Its energy hasn't been tested against measurement."], "values": {"unscreened_plasma_energy_of_free_electrons_eV": 3.31, "least_unscreened_plasma_energy_over_polarisations_eV": 3.24, "polarisation_of_plasmon_and_onset": "none, as they are those of the mean ε", "lowest_plasmon_eV": 10.64, "interband_onset_eV": null, "reflectance_percent": {"450 nm": 60, "550 nm": 65, "633 nm": 66, "650 nm": 66}, "permittivity_at_633_nm": {"ε1": -11, "ε2": 19}, "interband_ε2": {"0.5 eV": 98, "0.75 eV": 55, "1 eV": 36, "1.25 eV": 25, "1.5 eV": 22, "2 eV": 18, "3 eV": 9.9, "5 eV": 2.9}, "plasmonic_quality_−ε1/ε2_at_633_nm": 0.57, "colour_CIELAB": {"L*": 84, "a*": 0, "b*": 4, "C*": 4}, "sunlight_absorbed_by_an_opaque_piece_percent": 33, "daylight_through_a_10_nm_film_percent": 27, "width_of_hyperbolic_range_eV": 0.0, "absorption_of_a_small_sphere_in_water_um2_per_um3": {"400 to 700 nm": 19, "700 to 1350 nm": 5.1}, "mean_interband_ε2_from_800_to_2500_nm": 42}, "structure": {"cell": {"a": 6.099, "c": 29.841}, "sites": [["La", "6c", 0, 0, 0.1439], ["Y", "3a", 0, 0, 0], ["Mg", "3b", 0, 0, 0.5], ["Mg", "6c", 0, 0, 0.334], ["Mg", "18h", 0.1654, 0.8346, 0.2515]], "relaxed_in": "r²SCAN", "starting_structure": "a calculated one from the Alexandria database"}, "ground_state": {"method": "r²SCAN", "program": "dft", "energy_above_hull_meV_per_atom": 59, "magnetic_order": "none"}, "notes_on_the_results": {"notes": ["The free electrons' plasma energy is 3.31 eV (3.3 across c and 3.2 along c). With the transitions between bands, the lowest plasmon lies at 10.64 eV, where the mean ε₁ rises through zero and ε₂, with the free electrons' part, is 0.16.", "The mean ε₂ of the transitions between bands is already over 1 at 0.3 eV, the lowest energy that is looked at, so no onset is given. A clear window, in which it stays under 1 just above the plasmon, is looked for only where the plasmon lies under 5 eV.", "At 633 nm, depending on the polarisation, it reflects 65% across c and 68% along c, a contrast of 3 points.", "The absorption of a small sphere of it in water has no strong, clear peak between 0.5 and 5 eV, but rises to 164 μm² per μm³ by 5 eV. The sphere's plasmon needs ε₁ near −3.5 and a small ε₂."]}, "run_times": {"this_property": ["r²SCAN single point with independent-particle optics (12 atoms, 196 k-points, 182 bands, k·p interpolation between the k-points): 1.9 min on 4 vCPUs (Intel Xeon)."]}}